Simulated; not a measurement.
{"formula": "Rb3U2NpO9", "space_group": "P-3m1", "property": "Bader charges", "method": {"name": "r²SCAN+U (U = 1 eV on uranium and 1 eV on Np), with Bader's analysis of the density", "program": "our DFT code", "known_error": "In our tests on over 100 crystals, our DFT code's and VASP's mean charges of an element differed by 0.01 e in the median, and by about 0.3 e at most, in perchlorates, where our DFT code's match a calculation with all the electrons."}, "notes": ["A Bader charge is not an oxidation state: in a salt it's usually smaller, and in an alloy it also counts how the atoms share the space.", "Our own script averages the atoms' charges, and gives any maximum of the density on a bond between two like atoms of a non-metal or metalloid to those atoms.", "The values leave out spin–orbit coupling.", "The remaining notes are on the crystal's structure and ground state.", "The ground state's moments on uranium and neptunium are the spins alone, without the orbital moments that spin–orbit coupling brings. The real moments on uranium and neptunium, and their order, may be quite different, or they may vanish.", "In our tests on UO₂, CeO₂ and CeF₃, the gap in r²SCAN+U was about 1 to 3 eV too narrow (against the measured gaps in Chen and Kaltsoyannis, J. Phys. Chem. C 126, 11426, 2022; Lukens et al., Chemical Science, 2023; and Itoh et al., Journal of Luminescence, 2009).", "With spin–orbit coupling a gap in r²SCAN+U is usually too narrow, so it needn't be nearer the real one than the gap without.", "r²SCAN+U can choose the wrong magnetic order, or give one to a crystal that really has none."], "values": {"mean_charges_e": {"Rb": 0.84, "U": 2.83, "Np": 2.72, "O": -1.21}, "mean_basin_volumes_Å3": {"Rb": 22.1, "U": 15.3, "Np": 15.1, "O": 14.6}}, "structure": {"cell": {"a": 6.112, "c": 7.519}, "sites": [["Rb", "1a", 0, 0, 0], ["Rb", "2d", "1/3", "2/3", 0.3337], ["U", "2d", "1/3", "2/3", 0.8329], ["Np", "1b", 0, 0, 0.5], ["O", "3e", 0.5, 0, 0], ["O", "6i", 0.1658, 0.8342, 0.6672]], "relaxed_in": "r²SCAN+U (U = 1 eV on uranium and 1 eV on Np)", "starting_structure": "a calculated one from the Alexandria database"}, "ground_state": {"method": "r²SCAN+U", "program": "our DFT code", "energy_above_hull_meV_per_atom": 24, "magnetic_order": "antiferromagnetic"}, "run_times": {"this_property": ["Our DFT code, r²SCAN+U single point with Bader charges (30 atoms, 72 k-points, spin-polarised): 2.1 min on 16 vCPUs (Intel Xeon)."]}}